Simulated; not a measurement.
{"formula": "FePd12Pt3", "space_group": "P4/mmm", "property": "relaxed structure and formation energy", "method": {"name": "r²SCAN", "program": "dft", "known_error": "On magnetic metals in our tests, it missed measured formation enthalpies by 0.08 eV per atom and volumes by 2% on average. Its competing phases and elements may have used any of our builds. Put on one zero, their energies agreed within 0.13 meV per atom in nine of ten, but about one magnetic run in fifty ended in another state."}, "notes": ["A learned potential took the relaxation's first steps, and DFT finished it. No distortion of lower symmetry was looked for, except any that an order of spins or orbitals brings, so the crystal may be unstable against one.", "The values with spin–orbit coupling rest on a further run, with no atom moved and the spins started along c. All the others leave it out.", "The hull is built from a list of measured and predicted phases of these elements, in the same method. Most of those were relaxed by a learned potential and then loosely by DFT, which in a few left the potential's cell as it was.", "In our tests the cohesive energies of 22 transition metals missed by 0.4 eV per atom on average, and a compound carries its elements' errors in proportion.", "The states at the Fermi level are averaged over about 0.1 eV.", "A label such as Pd1 counts that element's sites, in the structure's order.", "The formation energy is relative to ferromagnetic bcc Fe, fcc Pd (ferromagnetic in r²SCAN, unlike the real metal; the moments lower that metal by about 10 meV per Pd atom) and fcc Pt.", "Our list of phases has no other structure of this formula, so none was compared.", "r²SCAN puts the magnetic metals Cr, Fe and Co too low in energy beside many of their compounds, so one that has been made can seem unstable, most of all where that element is among its competing phases. In our tests, the formation energies of CoSb, Co₂P, Zr₂Co, HfCo₂, FeGe, FeSi and Cr₃Si lay about 0.1 to 0.2 eV per atom above measured ones, but those of Pt's alloys with Cr or Fe (CrPt₃, FePt, FePt₃ and Fe₃Pt) lay about as far below.", "r²SCAN can give a metal moments that are too large, or that the real one lacks, and can choose the wrong order."], "structure": {"cell": {"a": 3.899, "c": 15.633}, "sites": [["Fe", "1a", 0, 0, 0], ["Pd", "1c", 0.5, 0.5, 0], ["Pd", "1d", 0.5, 0.5, 0.5], ["Pd", "2h", 0.5, 0.5, 0.2462], ["Pd", "4i", 0, 0.5, 0.1196], ["Pd", "4i", 0, 0.5, 0.3742], ["Pt", "1b", 0, 0, 0.5], ["Pt", "2g", 0, 0, 0.2491]], "relaxed_in": "r²SCAN", "before_relaxation": {"source": "a calculated one from the Alexandria database", "space_group": "P4/mmm", "cell": {"a": 3.934, "c": 15.759}, "sites": [["Fe", "1a", 0, 0, 0], ["Pd", "1c", 0.5, 0.5, 0], ["Pd", "1d", 0.5, 0.5, 0.5], ["Pd", "2h", 0.5, 0.5, 0.2463], ["Pd", "4i", 0, 0.5, 0.1197], ["Pd", "4i", 0, 0.5, 0.3742], ["Pt", "1b", 0, 0, 0.5], ["Pt", "2g", 0, 0, 0.249]]}}, "values": {"formation_energy_eV_per_atom": -0.062, "energy_above_hull_meV_per_atom": 21, "cohesive_energy_eV_per_atom": 4.49, "band_gap_eV": 0.0, "states_at_fermi_level_per_eV_per_atom": 1.22, "unenhanced_sommerfeld_coefficient_mJ_per_K2_per_mol_of_atoms": 2.88, "density_g_per_cm3": 13.4, "volume_Å3_per_atom": 14.86, "magnetic_order": "ferromagnetic", "kind_of_order_is_decided_in_this_method": true, "net_moment_μB_per_formula_unit": 8.52, "formation_energy_with_spin_orbit_eV_per_atom": -0.066, "band_gap_with_spin_orbit_eV": 0.0, "states_at_fermi_level_with_spin_orbit_per_eV_per_atom": 1.2, "dimensions_of_bonding": 3, "is_polar": false, "nearest_neighbours_Å": {"Fe–Pd": 2.7, "Pd–Pd": 2.7, "Pd–Pt": 2.76}, "neighbours": {"Fe": "12 Pd (8 at 2.70 and 4 at 2.76 Å) [cuboctahedron]", "Pd1": "8 Pd at 2.70 Å and 4 Fe at 2.76 Å [cuboctahedron]", "Pd2, Pd3 and Pd5": "4 Pt at 2.76 to 2.77 Å and 8 Pd at 2.76 to 2.79 Å [cuboctahedron]", "Pd4": "2 Fe at 2.70 Å, 8 Pd (2 at 2.70, 4 at 2.76 and 2 at 2.78 Å) and 2 Pt at 2.81 Å [cuboctahedron]", "Pt1 and Pt2": "12 Pd at 2.76 to 2.81 Å [cuboctahedron]"}, "shortest_distances_of_other_pairs_Å": {"Fe–Pt": 3.89, "Fe–Fe": 3.9, "Pt–Pt": 3.9}, "lowest_mixture_of_other_formulas": [{"formula": "FePd6Pt2", "space_group": "P4_2/mnm", "share_of_atoms": 0.54, "formation_energy_eV_per_atom": -0.135, "structure_is_by_analogy": true}, {"formula": "Pd7Pt", "space_group": "Fm-3m", "share_of_atoms": 0.44, "formation_energy_eV_per_atom": -0.015, "structure_is_from": "Alexandria"}, {"formula": "FePd2Pt5", "space_group": "I4/mmm", "share_of_atoms": 0.02, "formation_energy_eV_per_atom": -0.191, "structure_is_from": "Alexandria"}], "energy_above_that_mixture_meV_per_atom": 21}, "run_times": {"relaxation_and_ground_state": ["The learned potential PET-OMat, first guess at the structure, which DFT may not use (16 atoms): 12 s on 4 vCPUs (AMD EPYC).", "r²SCAN single point, 5 runs (16 atoms): from 33 s (32 k-points, spin-polarised) to 1.9 min (196 k-points, spin-polarised, light settings) on 4 vCPUs (Intel Xeon), summing to 5.5 min.", "r²SCAN single point, 11 runs (spin-polarised): from 10 s (16 atoms, 256 k-points, light settings) to 5.1 min (64 atoms, 98 k-points, light settings) on 16 vCPUs, summing to 15 min.", "r²SCAN relaxation, 4 runs (spin-polarised): from 32 s (16 atoms, 196 k-points, 5 steps) to 4.0 min (32 atoms, 576 k-points, 4 steps) on 16 vCPUs (Intel Xeon), summing to 7.6 min.", "r²SCAN single point with band energies (16 atoms, 1,152 k-points, bands at 111 k-points, spin-polarised): 91 s on 16 vCPUs (Intel Xeon).", "r²SCAN single point with density of states (16 atoms, 98 k-points, 784-point k-mesh for the density of states, spin-polarised): 33 s on 16 vCPUs (Intel Xeon).", "r²SCAN+SOC single point with density of states (16 atoms, 98 k-points, 784-point k-mesh for the density of states): 71 s on 16 vCPUs (Intel Xeon).", "Together these used 7.2 vCPU-hours."]}}